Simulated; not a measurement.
{"formula": "MnPd2", "space_group": "Pnma", "property": "altermagnetism and spin splitting", "method": {"name": "r²SCAN", "program": "dft", "known_error": "Its classing of a given order agreed with a second analysis for all 137 antiferromagnets in our tests, so it is as sure as the calculated order and structure."}, "notes": ["In the calculated order, spins are opposed in all of the Mn–Mn pairs at 2.98 Å and in none at 3.74 Å. The real crystal's pattern can be another.", "The remaining notes are on the crystal's structure and ground state.", "r²SCAN can give a metal moments that are too large, or that the real one lacks, and can choose the wrong order.", "r²SCAN's large moments on Mn made several metals' volumes over 5% too large in our tests."], "structure": {"cell": {"a": 5.465, "b": 4.005, "c": 8.144}, "sites": [["Mn", "4c", 0.1465, 0.25, 0.0932], ["Pd", "4c", 0.0956, 0.25, 0.7617], ["Pd", "4c", 0.1428, 0.25, 0.4237]], "relaxed_in": "r²SCAN", "starting_structure": "a calculated one from the Materials Project"}, "values": {"is_altermagnet": false, "largest_spin_moment_within_a_sphere_μB": 4.16, "best_other_order_less_best_altermagnet_meV_per_magnetic_atom": -56}, "measured": ["Measured: ordered moment 4 μB (orthorhombic, powder, for Mn, sample with 32 at% Mn, neutron diffraction)."], "ground_state": {"method": "r²SCAN", "program": "dft", "energy_above_hull_meV_per_atom": 0, "magnetic_order": "antiferromagnetic"}, "notes_on_the_results": {"notes": ["It isn't an altermagnet, since an inversion takes one spin's atoms to the other's, which makes the two spins' bands the same at every k-point. Of the orders that were searched, the best altermagnet lies 56 meV per Mn higher. That compares the best order of each sort on the structure and k-points of the search's rougher runs, and so leaves out what each gains by relaxing."]}}